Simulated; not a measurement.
{"formula": "MgHg4Te5", "space_group": "I-4m2", "property": "Seebeck coefficient against doping and temperature", "of": {"carriers": "holes"}, "method": {"name": "Boltzmann equation at a constant relaxation time, on r²SCAN's bands with spin–orbit coupling and without rVV10", "program": "The DFT code and BoltzTraP2 26.3.1", "known_error": "In our tests on six undoped semimetals at 300 K, it had the wrong sign in four, and missed the measured coefficients by 9 to 177 μV/K. In later tests with the DFT code on ScAs and WSi₂, whose bands overlap by over 1 eV, it had the right signs, and missed their small coefficients by up to 7 μV/K. In our tests on 18 doped crystals with gaps under 1 eV in r²SCAN, it missed 76 measured coefficients by 24 μV/K in the median, and nine in ten by under 100. Our checks add no k-points between the lines that a note describes, so a value can occasionally be off by several times what they show, above all where many bands cross near an edge, as in a supercell."}, "notes": ["The undoped values hang on the gap, and the coefficient above all on the assumption that electrons and holes have the same relaxation time.", "Each mass is that of one parabolic band with as many holes and the same conductivity or Seebeck coefficient. Those are of the holes alone, and count the undoped crystal's own among them.", "The values without an axis are for grains of all orientations side by side.", "While one sign of carrier conducts, the coefficient depends on how the relaxation time changes with energy, and not on its length. The second set of values has scattering in proportion to the density of states, which in doped crystals missed measurements by more, nearly always falling short, and sometimes had the wrong sign.", "Doping only moves the Fermi level in the static crystal's bands, which is crude at 10²¹ per cm³. Phonon drag and polarons are left out, and whether the crystal can be so doped or so heated isn't calculated.", "The remaining notes are on the crystal's structure and ground state.", "With spin–orbit coupling a gap in r²SCAN+rVV10 is usually too narrow, so it needn't be nearer the real one than the gap without."], "caution": "Some of these results are doubtful; see the notes after them.", "structure": {"cell": {"a": 4.612, "c": 32.401}, "sites": [["Mg", "2a", 0, 0, 0], ["Hg", "4e", 0, 0, 0.1996], ["Hg", "4e", 0, 0, 0.401], ["Te", "2c", 0, 0.5, 0.25], ["Te", "4f", 0, 0.5, 0.0481], ["Te", "4f", 0, 0.5, 0.6493]], "relaxed_in": "r²SCAN+rVV10", "starting_structure": "a calculated one from the Materials Project"}, "values": {"net_doping_per_cm3": [1e+18, 1e+19, 1e+20, 1e+21], "seebeck_coefficient_microvolt_per_K": {"300 K": [-31, 189, 94, 29], "600 K": [-62, 65, 156, 56], "900 K": [-65, -8, 182, 82]}, "seebeck_coefficient_with_scattering_by_density_of_states_microvolt_per_K": {"300 K": [-79, -164, 13, 6], "600 K": [-45, -85, -128, 16], "900 K": [-37, -55, -130, 16]}, "seebeck_coefficient_by_axis_microvolt_per_K": {"a": {"300 K": [-32, 196, 104, 26], "600 K": [-54, 82, 168, 52], "900 K": [-54, 10, 192, 80]}, "c": {"300 K": [-27, 173, 57, 42], "600 K": [-84, 15, 103, 74], "900 K": [-93, -61, 135, 95]}}, "conductivity_over_relaxation_time_1e18_per_ohm_m_s": {"300 K": [0.34, 0.55, 4.1, 32], "600 K": [1.1, 0.95, 3.8, 30], "900 K": [2.1, 1.8, 3.8, 29]}, "conductivity_over_relaxation_time_by_axis_1e18_per_ohm_m_s": {"a": {"300 K": [0.37, 0.59, 4.7, 38], "600 K": [1.2, 1.1, 4.6, 37], "900 K": [2.3, 2.0, 4.7, 36]}, "c": {"300 K": [0.27, 0.47, 2.8, 19], "600 K": [0.9, 0.71, 2.0, 17], "900 K": [1.7, 1.4, 1.9, 15]}}, "undoped_seebeck_coefficient_microvolt_per_K": {"300 K": -76, "600 K": -73, "900 K": -70}, "undoped_seebeck_coefficient_with_scattering_by_density_of_states_microvolt_per_K": {"300 K": -54, "600 K": -39, "900 K": -34}, "undoped_seebeck_coefficient_by_axis_microvolt_per_K": {"a": {"300 K": -75, "600 K": -66, "900 K": -60}, "c": {"300 K": -79, "600 K": -91, "900 K": -95}}, "undoped_conductivity_over_relaxation_time_1e18_per_ohm_m_s": {"300 K": 0.42, "600 K": 1.2, "900 K": 2.1}, "undoped_conductivity_over_relaxation_time_by_axis_1e18_per_ohm_m_s": {"a": {"300 K": 0.47, "600 K": 1.3, "900 K": 2.3}, "c": {"300 K": 0.33, "600 K": 0.97, "900 K": 1.8}}, "undoped_carriers_of_each_sign_per_cm3": {"300 K": 6.5e+17, "600 K": 2.9e+18, "900 K": 7.2e+18}, "fermi_level_below_the_valence_band_top_eV": {"300 K": [-0.05, 0.01, 0.11, 0.41], "600 K": [-0.12, -0.06, 0.08, 0.4], "900 K": [-0.18, -0.13, 0.04, 0.39]}, "conductivity_mass_in_electron_masses": {"300 K": [0.56, 0.58, 0.69, 0.89], "600 K": [0.68, 0.69, 0.76, 0.93], "900 K": [0.77, 0.77, 0.81, 0.97]}, "seebeck_mass_in_electron_masses": {"300 K": [0.63, 0.66, 0.72, 0.97], "600 K": [0.71, 0.72, 0.75, 0.95], "900 K": [0.77, 0.77, 0.8, 0.96]}, "highest_power_factor_over_relaxation_time_1e10_W_per_m_K2_s": {"300 K": 3.9, "600 K": 11, "900 K": 21}, "doping_at_that_power_factor_per_cm3": {"300 K": 5e+19, "600 K": 6e+20, "900 K": 6e+20}, "seebeck_coefficient_at_that_power_factor_microvolt_per_K": {"300 K": 129, "600 K": 75, "900 K": 106}, "with_a_coefficient_of_at_least_100_microvolt_per_K": {"highest_power_factor_over_relaxation_time_1e10_W_per_m_K2_s": {"600 K": 10}, "doping_at_that_power_factor_per_cm3": {"600 K": 3e+20}, "seebeck_coefficient_at_that_power_factor_microvolt_per_K": {"600 K": 100}}, "gap_of_these_bands_eV": 0.0}, "ground_state": {"method": "r²SCAN+rVV10", "program": "dft", "energy_above_hull_meV_per_atom": 7, "magnetic_order": "none"}, "notes_on_the_results": {"notes": ["The undoped crystal's own electrons and holes change the coefficient by 10 μV/K or more up to 10¹⁹ per cm³ at 300 K, up to 10¹⁹ at 600 K and up to 10²⁰ at 900 K, and the second set's often at heavier doping and lower temperature too. Those values, of which some even have their sign reversed, hang on the gap, and on giving electrons and holes the same relaxation time. r²SCAN can close a real gap. HSE06 gives these bands a gap of 0.22 eV.", "The bands have next to no gap or overlap, against a gap of 0.13 eV without spin–orbit coupling. A narrow gap or an overlap can change much with the method, and these results with it.", "The sums count the calculated bands' states within 1.2 eV of the band edges, with BoltzTraP2's limit on the Fermi function's argument (fd._FD_XMAX) set to 60. For the second set, our script finds the mean squared velocity at each energy in bins of 0.005 meV, on up to eight randomly shifted k-meshes.", "BoltzTraP2 interpolated the bands from 315 k-points that symmetry leaves distinct, and misses further points near the edges by about 1 meV. The crystal's lattice planes lie up to 16.2 Å apart, so each k-point near a band edge was put on a line of 16 across the zone, at right angles to those planes. As a check, the sums were repeated with lines of half as many, and with a Fourier series that is smoother from one line to the next, and on a coarser mesh of the interpolated bands, each time with other random shifts. That changes the given tables of Seebeck coefficients and conductivities by 3% or less, with a coefficient's size taken as at least 86 μV/K and at most 500.", "The highest power factor is sought among the dopings of 10¹⁷ to 10²¹ per cm³ that give the coefficient the carriers' own sign, and leave the Fermi level within 0.5 eV of the gap. At 600 K its coefficient is under 100 μV/K in size, so the carriers' own conduction of heat would leave a poor thermoelectric.", "The remaining notes are on the crystal's structure and ground state.", "In r²SCAN+rVV10, a gap as narrow as this crystal's is often half the real one, or less."]}, "run_times": {"this_property": ["r²SCAN single point, 2 runs (10 atoms): 9 s (25 k-points) and 22 s (128 k-points) on 4 vCPUs (AMD EPYC).", "r²SCAN single point with band energies, 3 runs (10 atoms, 81 k-points): from 16 s (bands at 3 k-points) to 40 s (bands at 53 k-points) on 4 vCPUs (AMD EPYC), summing to 72 s.", "r²SCAN+SOC single point with band energies, 4 runs (10 atoms, 81 k-points): from 24 s (bands at 21 k-points) to 57 s (bands at 59 k-points) on 16 vCPUs (AMD EPYC), summing to 2.5 min.", "r²SCAN+SOC single point with band energies (10 atoms, 81 k-points, bands at 201 k-points): 3.4 min on 16 vCPUs (Intel Xeon).", "BoltzTraP2, band interpolation and Boltzmann transport, 4 runs (10 atoms, 12 bands): from 17 s to 34 s (both of those: 315 irreducible k-points) on 4 vCPUs (AMD EPYC), summing to 91 s.", "Together these used 1.8 vCPU-hours."]}}